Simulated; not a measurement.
{"formula": "CsHSeO4", "space_group": "P2_1/c", "property": "electronic permittivity and Born charges", "method": {"name": "HSE06 perturbation theory, with the ions held, on the structure from r²SCAN", "program": "dft", "known_error": "In our tests of HSE06 on 19 crystals without moments, the electronic permittivity was typically 2% from the measured one, and at worst 35% too low, but no tested crystal was molecular or hydrogen-bonded."}, "notes": ["The indices and the reflectance, at normal incidence, hold well below the gap and above the vibrations, and the polarisability is by Clausius and Mossotti's relation. A single permittivity is a mean over directions, and the single index and the reflectance follow from the mean electronic permittivity. The principal indices are listed lowest first, and the birefringence is their spread.", "Tensors have x along a and y in the plane of a and b, and a Born tensor is that of the atom at its site's listed position, with a row for each direction of the field. An element's sites are numbered in the structure's order.", "The structure's stability wasn't tested in HSE06.", "The remaining notes are on the crystal's structure and ground state.", "The gap in r²SCAN is typically 20 to 30% too narrow, by our tests."], "structure": {"cell": {"a": 8.008, "b": 8.534, "c": 7.765, "beta": 111.24}, "sites": [["Cs", "4e", 0.2082, 0.1285, 0.2075], ["H", "4e", 0.3915, 0.7065, 0.9656], ["Se", "4e", 0.2548, 0.627, 0.2237], ["O", "4e", 0.1097, 0.734, 0.6396], ["O", "4e", 0.1779, 0.0177, 0.8078], ["O", "4e", 0.3516, 0.5671, 0.0817], ["O", "4e", 0.4358, 0.7097, 0.4003]], "relaxed_in": "r²SCAN", "starting_structure": "a calculated one from the Materials Project"}, "values": {"electronic_permittivity": 2.38, "refractive_index": 1.54, "principal_refractive_indices": [1.521, 1.544, 1.56], "birefringence": 0.039, "reflectance_below_the_gap": 0.045, "electronic_polarisability_Å3_per_formula_unit": 9.29, "electronic_permittivity_tensor": [[2.37, 0, -0.06], [0, 2.38, 0], [-0.06, 0, 2.38]], "born_charges_e": [{"site": "Cs", "mean": 1.37, "tensor": [[1.39, 0, 0.02], [-0.05, 1.41, 0.02], [0.05, -0.04, 1.32]]}, {"site": "H", "mean": 0.77, "tensor": [[0.5, 0.4, -0.33], [0.39, 0.9, -0.44], [-0.6, -0.85, 0.93]]}, {"site": "Se", "mean": 3.08, "tensor": [[3.05, -0.09, -0.24], [0.16, 2.99, -0.03], [-0.18, 0.17, 3.21]]}, {"site": "O1", "mean": -1.24, "tensor": [[-1.22, -0.33, -0.15], [-0.24, -1.39, -0.24], [-0.15, -0.26, -1.1]]}, {"site": "O2", "mean": -1.24, "tensor": [[-1.15, 0.24, 0.23], [0.28, -1.5, -0.29], [0.22, -0.22, -1.08]]}, {"site": "O3", "mean": -1.41, "tensor": [[-1.48, 0.01, 0.56], [-0.02, -1.16, 0.05], [0.69, 0.13, -1.59]]}, {"site": "O4", "mean": -1.34, "tensor": [[-1.09, 0.05, -0.11], [0.01, -1.25, -0.54], [-0.04, -0.85, -1.69]]}]}, "ground_state": {"method": "r²SCAN", "program": "dft", "energy_above_hull_meV_per_atom": 0, "magnetic_order": "none"}, "run_times": {"this_property": ["HSE06 single point (28 atoms, 6 k-points): 18 s on 16 vCPUs (AMD EPYC).", "HSE06 DFPT permittivity and Born charges with their ground state (28 atoms, 6 k-points, further k-points of its own for the field's response): 92 s on 16 vCPUs (AMD EPYC).", "Together these used 29 vCPU-minutes."]}}